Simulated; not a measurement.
{"property": "core-level binding energies and their shifts (XPS)", "surface": "Ru(0001), with a quarter layer of O in hcp hollows (2×2)", "species": "PCl3 (phosphorus trichloride), after a reaction on the surface. It is split into ClP (bonded to the surface's O and Ru) and 2 × Cl (bonded to the surface's Ru). Within the adsorbate 2 P–Cl bonds opened. Within the slab 2 Ru–O bonds opened.", "structure_from": "r²SCAN+rVV10 in our DFT code relaxed it, after a search with a learned potential. That search was for the whole adsorbate and met this product on the way, so other products may lie lower, and the barrier to it wasn't calculated. In that functional it lies at -4.30 eV from the clean slab and the free adsorbate.", "series": ["Core levels of the products of the adsorption of the compounds MCl3 on Ru(0001), with a quarter layer of O in hcp hollows (2×2), changing the central atom M", "Core levels of the products of the adsorption of PCl3 on the metals, nitrides and oxides that meet in selective deposition, changing the surface", "Core levels of the products of the adsorption of PCl3 on Ru(0001), changing how the surface is ended"], "slab": "The slab was cut from the bulk crystal, with 4 atomic layers. The lowest 2 are held at the bulk's places. Here its cell has 64 Ru, 4 O, P and 3 Cl in all, on 1.01 nm², which makes 0.99 of the added species per nm².", "definition": "A binding energy is the energy that takes one electron out of that atom's core shell, with the other electrons relaxed and the nuclei held, as in the main line of an X-ray photoelectron spectrum (XPS). It counts from the Fermi level. For a shift from a gas, the clean face's work function is added. A shift is this line less the other, so that a positive one is a higher binding energy. Its initial-state part is the change in the depth of the shell's Kohn–Sham level without a hole, and its final-state part is the rest, which is negative where the hole is better screened. Satellites, multiplets and vibrations are left out.", "method": "Plane-wave PAW DFT in VASP 6.6.1, in r²SCAN, RPBE and PBEsol, all on that one structure, with a cutoff of 450 eV, real-space projectors, Gaussian smearing of 0.15 eV, a shifted 3×3 mesh, and the Coulomb kernel cut off across the vacuum. The PAW files are Ru, O, P_GW and Cl_GW. Each energy is the difference of two self-consistent total energies, with and without the hole (ΔSCF). The hole is spherical and has no spin, and the rest of the core is frozen. The runs have no spin. The electron goes to the Fermi level. Our own classical correction, for a charge and its mirror image with the calculated dipole, takes out the repulsion of the hole's periodic images. Charges are Bader's, from critic2, and count the hole's own. They're only a rough guide to a shift, since a hole makes its atom's basin swell, and the border between two atoms of one element moves easily. So a species' gain of Bader electrons overstates what the hole draws from the slab, most of all where its atom is bonded to the surface. A bond here is a distance within about 0.4 Å of the sum of two covalent radii.", "scale": "The calculation gives only differences, so each functional is made to match one measured line of each element, which no shift depends on: P 2p3/2 at 137.04 eV in PH3 gas (our estimate from the 136.87 eV of Perry et al., 1974, on a later calibration); Cl 2p3/2 at 207.39 eV in HCl gas (as given by Beach, 1985); Ru 3d5/2 at 280 eV from the Fermi level in ruthenium (as given by the X-Ray Data Booklet); O 1s at 539.9 eV in H2O gas (as given by Ozaki et al., 2016).", "known_errors": "Our lab check was on faces of metals, clean and with atoms or small molecules. r²SCAN missed 19 measured shifts of the substrate's own top atoms by 0.07 eV on average, or 20% of their mean size (RPBE by 0.06 eV and PBEsol by 0.06 eV), and by 0.1 at most, and had the right sign in 15 of the 15 of 0.2 eV or more. It missed 34 binding energies by 0.20 eV on average, or 0.05% (RPBE by 0.26 eV and PBEsol by 0.27 eV), and by 0.7 at most. In a change of those from one species or surface to another it missed by 0.29 eV, or 23% of the changes' mean size. That met our own marks. It had no case like this one, with such a species on this sort of substrate, so these values' errors may be larger. On the molecules by which we chose the PAW files, r²SCAN's shifts differed on average from those of all-electron PySCF, whose whole core relaxes, by 0.25 eV for P (7%; 6 molecules; 0.10 eV in the final-state part alone), 0.09 eV for Cl (3%; 7 molecules; 0.03 eV in the final-state part alone), 0.34 eV for Ru (5%; 3 molecules; 0.07 eV in the final-state part alone) and 0.03 eV for O (2%; 8 molecules; 0.05 eV in the final-state part alone). In tests on Al, Cu or Ru, a line moved by 0.02 eV on average and 0.07 at most with the holes twice as far apart, at the same coverage (6 holes, in PBEsol); by 0.01 eV on average and 0.02 at most with a finer k-mesh (6 holes, in PBEsol); by 0.04 eV on average and 0.14 at most with a cutoff of 600 eV and exact projectors (6 holes, in r²SCAN). At the top of a tall species the holes' distance moved one by 0.11 eV. No thicker slab of a metal was tested. No shift of a surface species from a free molecule was checked against measurements, and such a one also has the error of the face's vacuum level. The lines are for this coverage, and include the field of the species in the other cells. In three PBEsol tests outside metals, a quarter of the coverage moved a line by 0.14 to 0.37 eV, or 14 to 27% of the species' change to the vacuum level. A line also depends on its structure: bonds 0.02 Å shorter moved one molecule's Hf 4f by 0.22 eV.", "substrate": {"about": "Its own lines are of a hole in a supercell of 96 atoms of the bulk crystal, at the slab's calculated lattice. The scales' crystals have lattices of their own, so even a pure metal's line can differ a little from the one that sets its scale.", "binding_energy_eV": {"Ru 3d5/2": {"r²SCAN": 279.99, "RPBE": 280.0, "PBEsol": 279.99}}, "clean_face's_work_function_eV": {"r²SCAN": 5.21, "RPBE": 5.02, "PBEsol": 5.3}, "work_function_with_the_species_in_r²SCAN_eV": 5.48}, "lines": [{"line": "P 2p3/2", "atom": "P1", "which_is": "P in ClP, bonded to Cl, and to O and 2 Ru of the surface", "atoms_like_it_with_itself": 1, "bond_lengths_ang": {"Cl": [2.04], "surface O": [1.56], "surface Ru": [2.29, 2.3]}, "height_over_the_clean_face's_outermost_heavy_atom_ang": 0.6, "binding_energy_eV": {"r²SCAN": 130.45, "RPBE": 130.43, "PBEsol": 130.48}, "shifts": [{"from": "free PCl3's P bonded to 3 Cl", "eV": {"r²SCAN": -4.2, "RPBE": -4.18, "PBEsol": -3.95}, "initial-state_part_in_r²SCAN_eV": -0.87, "final-state_part_in_r²SCAN_eV": -3.33}], "in_r²SCAN": {"bader_charge_without_and_with_the_hole_e": [1.43, 0.83], "species'_gain_of_bader_electrons_with_the_hole": 1.32, "correction_for_the_hole's_images_already_included_eV": 0.0}}, {"line": "Cl 2p3/2", "atom": "Cl2", "which_is": "Cl, bonded to 3 Ru of the surface", "atoms_like_it_with_itself": 2, "bond_lengths_ang": {"surface Ru": [2.45, 2.5, 2.51]}, "height_over_the_clean_face's_outermost_heavy_atom_ang": 0.8, "binding_energy_eV": {"r²SCAN": 198.42, "RPBE": 198.51, "PBEsol": 198.58}, "shifts": [{"from": "free PCl3's Cl bonded to P", "eV": {"r²SCAN": -2.76, "RPBE": -2.76, "PBEsol": -2.5}, "initial-state_part_in_r²SCAN_eV": 0.39, "final-state_part_in_r²SCAN_eV": -3.15}], "in_r²SCAN": {"bader_charge_without_and_with_the_hole_e": [-0.41, 0.01], "species'_gain_of_bader_electrons_with_the_hole": 0.64, "range_of_the_like_atoms'_initial-state_shifts_from_this_one_eV": [0.0, 0.07], "correction_for_the_hole's_images_already_included_eV": -0.01}}, {"line": "Cl 2p3/2", "atom": "Cl3", "which_is": "Cl in ClP, bonded to P", "atoms_like_it_with_itself": 1, "bond_lengths_ang": {"P": [2.04]}, "height_over_the_clean_face's_outermost_heavy_atom_ang": 2.4, "binding_energy_eV": {"r²SCAN": 198.57, "RPBE": 198.62, "PBEsol": 198.62}, "shifts": [{"from": "free PCl3's Cl bonded to P", "eV": {"r²SCAN": -2.61, "RPBE": -2.66, "PBEsol": -2.46}, "initial-state_part_in_r²SCAN_eV": -0.19, "final-state_part_in_r²SCAN_eV": -2.42}], "in_r²SCAN": {"bader_charge_without_and_with_the_hole_e": [-0.56, 0.03], "species'_gain_of_bader_electrons_with_the_hole": 0.8, "correction_for_the_hole's_images_already_included_eV": -0.06}}, {"line": "Ru 3d5/2", "atom": "Ru4", "which_is": "surface Ru bonded to 9 Ru, and to P of the species", "atoms_like_it_with_itself": 2, "bond_lengths_ang": {"Ru": "2.60 to 2.77", "species P": [2.29]}, "height_over_the_clean_face's_outermost_heavy_atom_ang": -1.2, "binding_energy_eV": {"r²SCAN": 279.76, "RPBE": 279.76, "PBEsol": 279.75}, "shifts": [{"from": "the substrate's own line", "eV": {"r²SCAN": -0.23, "RPBE": -0.23, "PBEsol": -0.24}, "initial-state_part_in_r²SCAN_eV": -0.28, "final-state_part_in_r²SCAN_eV": 0.05}], "in_r²SCAN": {"bader_charge_without_and_with_the_hole_e": [-0.03, -0.34], "range_of_the_like_atoms'_initial-state_shifts_from_this_one_eV": [0.0, 0.05], "correction_for_the_hole's_images_already_included_eV": 0.0}}, {"line": "O 1s", "atom": "O5", "which_is": "surface O bonded to Ru, and to P of the species", "atoms_like_it_with_itself": 1, "bond_lengths_ang": {"Ru": [2.13], "species P": [1.56]}, "height_over_the_clean_face's_outermost_heavy_atom_ang": 0.9, "binding_energy_eV": {"r²SCAN": 529.69, "RPBE": 529.75, "PBEsol": 529.9}, "in_r²SCAN": {"bader_charge_without_and_with_the_hole_e": [-1.29, -0.85], "correction_for_the_hole's_images_already_included_eV": -0.01}}, {"line": "Ru 3d5/2", "atom": "Ru6", "which_is": "surface Ru bonded to O and 9 Ru, and to Cl of the species", "atoms_like_it_with_itself": 4, "bond_lengths_ang": {"O": [2.03], "Ru": "2.59 to 2.86", "species Cl": [2.47]}, "height_over_the_clean_face's_outermost_heavy_atom_ang": -1.1, "binding_energy_eV": {"r²SCAN": 280.12, "RPBE": 280.11, "PBEsol": 280.12}, "shifts": [{"from": "the substrate's own line", "eV": {"r²SCAN": 0.13, "RPBE": 0.12, "PBEsol": 0.13}, "initial-state_part_in_r²SCAN_eV": 0.2, "final-state_part_in_r²SCAN_eV": -0.07}], "in_r²SCAN": {"bader_charge_without_and_with_the_hole_e": [0.31, 0.0], "range_of_the_like_atoms'_initial-state_shifts_from_this_one_eV": [0.0, 0.08], "correction_for_the_hole's_images_already_included_eV": 0.0}}, {"line": "Ru 3d5/2", "atom": "Ru7", "which_is": "surface Ru bonded to 9 Ru, and to Cl of the species", "atoms_like_it_with_itself": 2, "bond_lengths_ang": {"Ru": "2.57 to 2.72", "species Cl": [2.47]}, "height_over_the_clean_face's_outermost_heavy_atom_ang": -1.2, "binding_energy_eV": {"r²SCAN": 279.54, "RPBE": 279.58, "PBEsol": 279.6}, "shifts": [{"from": "the substrate's own line", "eV": {"r²SCAN": -0.45, "RPBE": -0.42, "PBEsol": -0.39}, "initial-state_part_in_r²SCAN_eV": -0.39, "final-state_part_in_r²SCAN_eV": -0.06}], "in_r²SCAN": {"bader_charge_without_and_with_the_hole_e": [0.11, -0.18], "range_of_the_like_atoms'_initial-state_shifts_from_this_one_eV": [0.0, 0.16], "correction_for_the_hole's_images_already_included_eV": 0.0}}], "agreement_of_the_functionals": {"shifts_whose_sign_they_agree_on": 6, "shifts_whose_sign_they_disagree_on": 0, "their_mean_span": "0.13 eV, or 8% of the shifts' mean size"}, "clean_face's_top_atoms'_binding_energies_in_r²SCAN_eV": ["O bonded to 3 Ru, 0.0 Å deep: 530.12", "Ru bonded to O and 9 Ru, 1.1 Å deep: 280.10", "Ru bonded to 9 Ru, 1.2 Å deep: 279.49", "Ru bonded to 12 Ru, 3.2 Å deep: 280.20"], "structure": {"about": "In Å, with z along the outward normal. The atoms with lines are numbered, and the rest of the species and the slab's nearest atoms follow.", "cell_ang": [[10.788, 0.0, 0.0], [-5.394, 9.343, 0.0], [0.0, 0.0, 20.0]], "atoms": ["P1 0.00 0.00 0.00", "Cl2 -0.04 -4.20 0.20", "Cl3 0.04 -0.93 1.82", "Ru4 1.36 -0.49 -1.78", "O5 -0.01 1.53 0.32", "Ru6 3.96 -0.48 -1.70", "Ru7 5.36 -2.80 -1.82", "Cl 4.11 -2.06 0.19", "O 5.46 0.38 -0.63", "Ru -0.02 1.92 -1.77", "Ru -1.42 -0.51 -1.75", "Ru -0.03 -2.81 -1.81", "Ru 2.68 -2.74 -1.72", "Ru -1.33 -5.19 -1.69", "Ru 1.25 -5.21 -1.71", "Ru 3.99 -2.01 -3.85", "Ru 6.74 -2.02 -3.83", "Ru 5.38 -4.39 -3.84", "Ru 1.34 -2.04 -3.86", "Ru 2.69 0.29 -3.86", "Ru -0.01 0.29 -3.86", "Ru 2.65 1.85 -1.84", "Ru 8.04 -2.71 -1.76", "Ru 6.63 -5.18 -1.78", "Ru 5.37 0.31 -3.87", "Ru 4.12 -5.21 -1.79", "Ru 6.82 -0.51 -1.76", "Ru 5.37 1.95 -1.78", "O 2.74 -4.46 -0.67", "O 7.95 -4.33 -0.62", "Ru 8.09 1.85 -1.85"]}, "run_times": ["the ground state of a slab in VASP, in PBEsol and then RPBE and then r²SCAN (72 atoms): 1,559 s on 16 vCPUs (Intel Xeon).", "a core hole of a slab in VASP, in PBEsol and then RPBE and then r²SCAN, 7 runs (72 atoms): 1,418 to 1,980 s each on 16 vCPUs (AMD EPYC, Intel Xeon)."]}